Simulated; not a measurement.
{"formula": "NbPtGe", "space_group": "P-62m", "property": "orbital make-up of the electronic states", "method": {"name": "r²SCAN, with Löwdin's projections of the states", "program": "our DFT code", "known_error": "In our tests on 61 crystals, our DFT code and VASP agreed within 0.05 eV on a centre and 1 point on a share nine times in ten, but another choice of orbitals often changes a share by 10 to 60% of itself, and typically moves a centre by 0.1 eV, or by 0.3 for an early metal's d and 0.7 for a metal's p."}, "notes": ["Our DFT code projects the states on free atoms' orbitals, made orthogonal by Löwdin's method, and our own script averages over energy, so counts and shares are approximate.", "A shell's centre is the mean energy of the middle 80% of its filled states, over all its element's atoms, and its marks are the means around their 10% and 90% points. Its count includes its share of the bonds, so a formally empty shell has one too.", "Energies are from the Fermi level, and states are counted down to −12 eV, or −17 for Nb 4d, Ge 4s and Ge 4p. A shell may have gaps between its marks, so its centre is a mean and needn't be a level. Weight in a distant band can pull a mark far out, and the centre too.", "Densities of states are of both spins, and are converged to about 5%, except beside narrow peaks and in dips. Those at the Fermi level are averaged over about 0.1 eV, so beside a steep edge they take in its tail.", "The rest of the states lies in shells that aren't named, such as most elements' outer s, or in no orbital, as between the atoms. Most metals' empty p shells aren't projected on, so their neighbours' counts and shares take in part of that weight.", "These states are calculated without spin–orbit coupling, which would split Pt 5d.", "The remaining notes are on the crystal's structure and ground state.", "r²SCAN can give a metal moments that are too large, or that the real one lacks, and can choose the wrong order."], "caution": "The crystal's structure or ground state is in some doubt; see the notes after the results.", "values": {"filled_shells": {"Nb 4d": {"electrons_per_atom": 4.3, "centre_eV": -2.58, "lower_mark_eV": -6.8, "upper_mark_eV": -0.4}, "Pt 5d": {"electrons_per_atom": 8.9, "centre_eV": -4.37, "lower_mark_eV": -6.4, "upper_mark_eV": -1.9}, "Ge 4s": {"electrons_per_atom": 1.3, "centre_eV": -10.19, "lower_mark_eV": -11.5, "upper_mark_eV": -4.4}, "Ge 4p": {"electrons_per_atom": 2.9, "centre_eV": -4.5, "lower_mark_eV": -7.0, "upper_mark_eV": -1.5}}, "states_at_the_fermi_level_per_eV_per_atom": 0.31, "mean_states_per_eV_per_atom_in_ranges_from_the_fermi_level": {"−1.5 to 0 eV": 0.61, "−0.3 to 0 eV": 0.53, "0 to 0.3 eV": 0.5, "0 to 1.5 eV": 0.67}, "shares_at_the_fermi_level_percent": {"Nb 4d": 73, "Pt 5d": 17, "Ge 4p": 4, "Ge 4s": 1, "the rest": 5}, "states_at_the_fermi_level_per_eV_per_atom_of_its_element": {"Nb 4d": 0.69, "Pt 5d": 0.16, "Ge 4s": 0.01, "Ge 4p": 0.037}}, "structure": {"cell": {"a": 6.532, "c": 3.925}, "sites": [["Nb", "3f", 0.4112, 0, 0], ["Pt", "3g", 0.7404, 0, 0.5], ["Ge", "1a", 0, 0, 0], ["Ge", "2d", "1/3", "2/3", 0.5]], "relaxed_in": "r²SCAN", "starting_structure": "a calculated one from the Open Quantum Materials Database"}, "ground_state": {"method": "r²SCAN", "program": "our DFT code", "energy_above_hull_meV_per_atom": 41, "magnetic_order": "antiferromagnetic"}, "repeats": [{"of": "the analysis of the shells", "report": ["Our own script projected VASP's r²SCAN states of our DFT code's structure on free atoms' orbitals, made orthogonal by Löwdin's method, so counts and shares are approximate.", "Filled states per atom, of the shells that this analysis covers, with their centre, and in brackets their mean energies around the 10% and the 90% mark: Nb 4d, 4.3 electrons at −2.59 eV (−6.84 to −0.38); Pt 5d, 8.9 electrons at −4.37 eV (−6.39 to −1.89); Ge 4s, 1.3 electrons at −10.15 eV (−11.46 to −4.21); Ge 4p, 2.9 electrons at −4.50 eV (−7.01 to −1.50).", "Energies are from the Fermi level, and states are counted down to −12 eV, or −17 for Nb 4d, Ge 4s and Ge 4p. A shell may have gaps between its marks, and a little weight in a distant band can pull either one far out."]}, {"of": "the analysis of the Fermi level", "report": ["Our own script projected VASP's r²SCAN states of our DFT code's structure on free atoms' orbitals, made orthogonal by Löwdin's method, so counts and shares are approximate.", "States at the Fermi level, per eV and per atom of each element: Nb 4d 0.712, Pt 5d 0.171, Ge 4s 0.011 and Ge 4p 0.038. So the states there are 73% Nb 4d, 17% Pt 5d, 1% Ge 4s, 4% Ge 4p and 5% in other orbitals.", "All the states, of both spins, per eV and atom: 0.326 at the Fermi level. Below it they average 0.532 over 0.3 eV and 0.612 over 1.5 eV, and above it 0.502 and 0.670.", "Within 1.5 eV of the Fermi level, and averaged over about 0.1 eV, that density is highest (0.91) at +1.10 eV. It is lowest (0.31) at +0.05 eV."]}], "notes_on_the_results": {"notes": ["Within 1.5 eV of the Fermi level the density of states, per eV and atom and averaged over about 0.1 eV, is highest (0.92) at +1.10 eV. Within 1.5 eV of the Fermi level it is lowest (0.30) at +0.05 eV.", "The remaining notes are on the crystal's structure and ground state.", "The crystal lies 41 meV per atom above another structure of this formula, one from the Materials Project in space group Pnma.", "In its magnetic order, a distortion shifts atoms by up to 0.01 Å, which is averaged out in the structure that is given."]}, "run_times": {"this_property": ["Our DFT code, r²SCAN single point with density of states, 2 runs (18 atoms, 7×7×7 k-mesh, 13×13×13 k-mesh for the density of states, spin-polarised): 8.1 to 9.7 min each on 16 vCPUs (Intel Xeon)."]}}